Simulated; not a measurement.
{"formula": "RbKHgCl4", "space_group": "P2_1/m", "property": "electric field gradients and quadrupole couplings", "method": {"name": "r²SCAN+rVV10", "program": "dft", "known_error": "These runs use's own PAW data, which differ from the ground state's."}, "notes": ["The gradients are for atoms at rest. Vzz is the tensor's principal value of largest size. A coupling is the size of eQVzz/h, for the isotope's tabulated quadrupole moment Q (Stone, IAEA, INDC(NDS)-0833, 2021). A site's number counts its element's sites in the structure's order.", "Spin–orbit coupling is left out, which can move the gradients at and beside Hg. In our tests it moved some heavy elements' by next to nothing, and Bi's in Bi₂Se₃ by over half.", "We haven't compared a gradient at Hg with measurement, so the known error doesn't cover it.", "The remaining notes are on the crystal's structure and ground state.", "The gap of a halide in r²SCAN+rVV10 is typically 25 to 35% too narrow, by our tests."], "values": {"sites": {"Rb": {"Vzz_1e21_V_per_m2": -1.88, "asymmetry": 0.36, "isotope": "87Rb", "quadrupole_coupling_size_MHz": 6.08, "highest_NQR_line_MHz": 3.1}, "K": {"Vzz_1e21_V_per_m2": -1.05, "asymmetry": 0.7, "isotope": "39K", "quadrupole_coupling_size_MHz": 1.54, "highest_NQR_line_MHz": 0.828}, "Hg": {"Vzz_1e21_V_per_m2": 10.2, "asymmetry": 0.17, "Vzz_axis": "along b", "isotope": "201Hg", "quadrupole_coupling_size_MHz": 95.8, "highest_NQR_line_MHz": 48.1}, "Cl1": {"Vzz_1e21_V_per_m2": 15.2, "asymmetry": 0.05, "isotope": "35Cl", "quadrupole_coupling_size_MHz": 30.0, "highest_NQR_line_MHz": 15.0}, "Cl2": {"Vzz_1e21_V_per_m2": 15.0, "asymmetry": 0.04, "isotope": "35Cl", "quadrupole_coupling_size_MHz": 29.7, "highest_NQR_line_MHz": 14.8}, "Cl3": {"Vzz_1e21_V_per_m2": 11.7, "asymmetry": 0.11, "isotope": "35Cl", "quadrupole_coupling_size_MHz": 23.0, "highest_NQR_line_MHz": 11.5}}}, "structure": {"cell": {"a": 7.284, "b": 7.045, "c": 8.851, "beta": 107.7}, "sites": [["Rb", "2e", 0.2449, 0.25, 0.0556], ["K", "2e", 0.2228, 0.25, 0.5602], ["Hg", "2e", 0.7572, 0.25, 0.6821], ["Cl", "2e", 0.5547, 0.25, 0.4016], ["Cl", "2e", 0.5774, 0.25, 0.8795], ["Cl", "4f", -0.007, 0.0112, 0.2576]], "relaxed_in": "r²SCAN+rVV10", "starting_structure": "a calculated one from the Alexandria database"}, "ground_state": {"method": "r²SCAN+rVV10", "program": "dft", "energy_above_hull_meV_per_atom": 42, "magnetic_order": "none"}, "run_times": {"this_property": ["r²SCAN+rVV10 single point with electric field gradients (14 atoms, 96 k-points): 25 s on 4 vCPUs (Intel Xeon)."]}}